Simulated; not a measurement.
{"formula": "Ag2Cu2F7", "space_group": "C2/m", "property": "orbital make-up of the electronic states", "method": {"name": "r²SCAN+U (U = 3 eV on Cu), with Löwdin's projections of the states", "program": "our DFT code", "known_error": "In our tests on eleven compounds of Cr to Ni, VASP's U, which acts on other orbitals than our DFT code's, gave the d states 1 to 9 points more of the valence edge, in one made the lowest empty state another band's, and moved the d states' centre up by up to 0.4 eV and the anion's p down by up to 0.6 in the five where those were compared, while another choice of orbitals often changes a share by 10 to 60% of itself."}, "notes": ["Our DFT code projects the states on free atoms' orbitals, made orthogonal by Löwdin's method, and our own script averages over energy, so counts and shares are approximate.", "A shell's centre is the mean energy of the middle 80% of its filled states, over all its element's atoms, and its marks are the means around their 10% and 90% points. Its count includes its share of the bonds, so a formally empty shell has one too.", "What a shell has below the lowest energy that is counted, as in the 2s bands of N, O and F, is left out, so its count can be short.", "Energies are from the Fermi level, and states are counted down to −12 eV. A shell may have gaps between its marks, so its centre is a mean and needn't be a level. Weight in a distant band can pull a mark far out, and the centre too.", "The U lowers the filled states of the shell that it acts on and raises the empty ones, so these figures depend on its size.", "Densities of states are of both spins, and are converged to about 5%, except beside narrow peaks and in dips. Those at the Fermi level are averaged over about 0.1 eV, so beside a steep edge they take in its tail.", "The rest of the states lies in shells that aren't named, such as most elements' outer s, or in no orbital, as between the atoms. Most metals' empty p shells aren't projected on, so their neighbours' counts and shares take in part of that weight.", "The remaining notes are on the crystal's structure and ground state.", "r²SCAN+U can choose the wrong magnetic order, or give one to a crystal that really has none.", "With a U, an order of the d orbitals can distort a crystal far more than it really does."], "caution": "The crystal's structure or ground state is in some doubt; see the notes after the results.", "structure": {"cell": {"a": 12.48, "b": 7.793, "c": 7.007, "beta": 124.03}, "sites": [["Ag", "2a", 0, 0, 0], ["Ag", "2c", 0, 0, 0.5], ["Ag", "4e", 0.25, 0.25, 0], ["Cu", "2b", 0, 0.5, 0], ["Cu", "2d", 0, 0.5, 0.5], ["Cu", "4f", 0.25, 0.25, 0.5], ["F", "4i", 0.1289, 0, 0.3658], ["F", "4i", 0.1481, 0, 0.9218], ["F", "4i", 0.4324, 0, 0.183], ["F", "8j", 0.1302, 0.3023, 0.5803], ["F", "8j", 0.1333, 0.3082, 0.1816]], "relaxed_in": "r²SCAN+U (U = 3 eV on Cu)", "starting_structure": "a calculated one from the Alexandria database"}, "values": {"filled_shells": {"Ag 4d": {"electrons_per_atom": 9.6, "centre_eV": -1.82, "lower_mark_eV": -4.3, "upper_mark_eV": -0.7}, "Cu 3d": {"electrons_per_atom": 9.1, "centre_eV": -3.45, "lower_mark_eV": -5.9, "upper_mark_eV": -1.4}, "F 2p": {"electrons_per_atom": 5.7, "centre_eV": -3.91, "lower_mark_eV": -5.8, "upper_mark_eV": -1.5}}, "states_at_the_fermi_level_per_eV_per_atom": 0.19, "mean_states_per_eV_per_atom_in_ranges_from_the_fermi_level": {"−1.5 to 0 eV": 0.83, "−0.3 to 0 eV": 0.19, "0 to 0.3 eV": 0.15, "0 to 1.5 eV": 0.06}, "shares_at_the_fermi_level_percent": {"Ag 4d": 68, "F 2p": 28, "Cu 3d": 3, "the rest": 2}, "states_at_the_fermi_level_per_eV_per_atom_of_its_element": {"Ag 4d": 0.7, "Cu 3d": 0.028, "F 2p": 0.082}}, "ground_state": {"method": "r²SCAN+U", "program": "our DFT code", "energy_above_hull_meV_per_atom": 4, "magnetic_order": "ferrimagnetic", "kind_of_order_is_decided_in_this_method": false}, "notes_on_the_results": {"notes": ["Within 1.5 eV of the Fermi level the density of states, per eV and atom and averaged over about 0.1 eV, is highest (1.47) at the lower end of that range. Within 1.5 eV of the Fermi level it is lowest (0.000) at +1.30 eV.", "The remaining notes are on the crystal's structure and ground state.", "The crystal's relaxation moved far from the starting structure.", "The crystal's relaxation began in space group Fd-3m with 22 atoms in the primitive cell, and didn't keep that symmetry.", "The magnetic order is undecided, since the lowest states are too close to rank with confidence.", "The electrons with a U may settle in several states, and this is the lowest that a search found in this cell.", "The crystal comes out as a metal with its U, which suits insulators: a U favours moments, and an order of charges or orbitals that would open a gap can be missed."]}, "run_times": {"this_property": ["Our DFT code, r²SCAN+U single point with density of states (22 atoms, 6×6×6 k-mesh, 1,452-point k-mesh for the density of states, spin-polarised): 3.4 min on 16 vCPUs (AMD EPYC)."]}}